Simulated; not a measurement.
{"formula": "Mn6OF11", "space_group": "C2", "property": "refractive index and optical absorption", "method": {"name": "r²SCAN+U by independent particles, moved to HSE06's gap, without excitons, local fields, phonons or spin–orbit coupling", "program": "dft", "known_error": "We have no test on magnets, and in our tests on 54 other crystals with direct gaps over 1.2 eV, it missed the refractive index measured below the gap by 3% on average."}, "notes": ["HSE06 can hold up moments and open a false gap in a compound that is really a metal, as many with one d electron or a mixed valence are.", "The onsets share the error of HSE06's gap. In our tests on 44 magnetic insulators of 3d metals, HSE06 missed the measured gap, mostly an edge of absorption, by 0.7 eV on average, and was usually too wide.", "Coordinates of k are in the reciprocal axes of the conventional cell.", "The remaining notes are on the crystal's structure and ground state.", "In our tests on five chlorides and bromides, the gap in r²SCAN with a U was up to 1.5 eV too narrow. We have tested no fluoride, whose gap may be several eV too narrow.", "r²SCAN+U can choose the wrong magnetic order, or give one to a crystal that really has none."], "caution": "Some of these results are doubtful; see the notes after them.", "values": {"refractive_index_at_long_wavelengths": 1.75, "electronic_permittivity": 3.07, "refractive_index_at_589_nm": 1.88, "refractive_index_at_589_nm_by_polarisation": {"at 7° from a": 0.99, "nearly perpendicular to the ab plane": 1.57, "along b": 3.09}, "birefringence_at_long_wavelengths": 0.318, "birefringence_at_589_nm": 2.101, "abbe_number": null, "onset_of_direct_absorption_at_1_per_μm_eV": 1.42, "onset_above_band_gap_eV": 0.11, "onset_of_direct_absorption_at_10_per_μm_eV": 2.32, "direct_absorption_at_589_nm_per_μm": 6.3, "efficiency_of_an_ideal_solar_cell_0.5_μm_thick_by_direct_absorption_percent": 28.8}, "structure": {"cell": {"a": 9.533, "b": 6.738, "c": 7.644, "beta": 110.8}, "sites": [["Mn", "2a", 0, 0, 0], ["Mn", "2b", 0, 0.0251, 0.5], ["Mn", "4c", 0.1572, 0.536, 0.1573], ["Mn", "4c", 0.1682, 0.5298, 0.6674], ["O", "2a", 0, 0.7265, 0], ["F", "2a", 0, 0.3025, 0], ["F", "4c", 0.064, 0.5276, 0.3694], ["F", "4c", 0.0958, 0.0207, 0.2896], ["F", "4c", 0.1675, 0.2225, 0.6632], ["F", "4c", 0.1758, 0.8369, 0.6694], ["F", "4c", 0.226, 0.0179, 0.0326]], "relaxed_in": "r²SCAN+U (U = 1.7 eV on Mn)", "starting_structure": "a calculated one from the Alexandria database"}, "ground_state": {"method": "r²SCAN+U", "program": "dft", "energy_above_hull_meV_per_atom": 27, "magnetic_order": "ferrimagnetic"}, "notes_on_the_results": {"notes": ["Every transition is moved up by 1.05 eV, which makes the least direct gap 1.41 eV, as in HSE06. The band gap in HSE06 is 1.30 eV, and without phonons nothing is absorbed between the two.", "The transition across r²SCAN+U's least direct gap, at a point near k = (0.89, 0, 0.17), is weak: its Kane energy 2|p|²/m is 0.02 eV, as a mean over polarisations. No transition at that point up to 3.0 eV higher has a mean Kane energy of 1 eV.", "Some polarisation reaches 1 per μm at 1.41 eV, and at 1.66 eV all of them do, a spread of 0.24 eV. The first polarisation lies nearly perpendicular to the bc plane and the last at 5° from c, 80° apart.", "Up to 8 eV, the mean ε₂, smoothed, has peaks of 2.2 at 2.6 eV, 0.42 at 4.2 eV, 1.1 at 6.9 eV and 1.1 at 7.9 eV.", "Light of 589 nm lies above the direct gap, so the index there is the real part of a complex one, which we haven't tested and which can change fast with the wavelength. The mean index doesn't rise from 656 nm to 486, where it is 1.93 and 1.79, so it has no Abbe number.", "The mean indices, the absorption, its onsets and the efficiency are from n and k averaged over the three principal polarisations, whose permittivities are the eigenvalues of the complex tensor. The electronic permittivity is the mean of those eigenvalues in the static limit, and so needn't be the mean index squared. At 589 nm the three polarisations have indices of 0.99, 1.57 and 3.09, and coefficients 4πk/λ of 4.3, 0.38 and 14 per μm. The onsets that are given for single polarisations are for linear ones, which needn't be these. Where the polarisations differ much, a real film or powder can be far from their mean, depending on its grains' size and orientation.", "Sunlight (AM1.5G) offers 35.8 mA/cm² above the band gap of 1.30 eV, of which a film 500 nm thick on a mirror, with no reflection at its front, absorbs 31.2 by direct transitions. With only the radiative loss of a perfect absorber with that gap, a film's efficiency would be 28.8%. That is as uncertain as the absorption near the edge.", "The shift exceeds the gap that it corrects, so the strength of the absorption near the edge is uncertain. Where that absorption is strong, the index is uncertain too, even at long wavelengths. In a magnet one shift for all transitions is crude, and those within an ion's own shell, which colour many such crystals, are missing.", "The remaining notes are on the crystal's structure and ground state.", "Another structure of this formula, one from the Materials Project in space group P-1, lies 16 meV per atom below the crystal."]}, "run_times": {"this_property": ["HSE06 single point with band energies (18 atoms, 45 k-points, bands at 7 k-points, spin-polarised): 2.0 min on 16 vCPUs (AMD EPYC).", "r²SCAN+U single point with independent-particle optics, 2 runs (18 atoms, 192 k-points, spin-polarised): 80 s (1 k-point for the optics, 51 empty bands) and 21 min (82 empty bands) on 16 vCPUs (AMD EPYC).", "Together these used 6.6 vCPU-hours."]}}